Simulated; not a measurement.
{"formula": "In3AsSe6", "space_group": "P-1", "property": "spin–orbit splittings at the band edges", "method": {"name": "r²SCAN with spin–orbit coupling", "program": "dft", "known_error": "In our tests on 11 semiconductors with no atom heavier than tellurium, r²SCAN's split-off energies were typically 5% under the measured ones (in Carrier and Wei, arXiv:cond-mat/0403409), while its gaps are usually too narrow, and its spin splittings have had only one test against measurement (Sakano et al., arXiv:1205.3005)."}, "notes": ["The bands, and so the gap, were made self-consistent with spin–orbit coupling, with no atom moved.", "The crystal has an inversion, which with time reversal keeps every level twofold, so no band's spins are split.", "Coordinates of k are in the reciprocal axes of the conventional cell."], "caution": "The crystal's structure or ground state is in some doubt; see the notes after the results.", "structure": {"cell": {"a": 4.043, "b": 11.41, "c": 12.851, "alpha": 108.5, "beta": 92.4, "gamma": 102.27}, "sites": [["In", "2i", 0.0411, 0.1721, 0.1185], ["In", "2i", 0.2369, 0.6769, 0.2775], ["In", "2i", 0.347, 0.6409, 0.6429], ["As", "2i", 0.1261, 0.0899, 0.7663], ["Se", "2i", 0.0459, 0.192, 0.3383], ["Se", "2i", 0.2651, 0.5461, 0.4054], ["Se", "2i", 0.2572, 0.9506, 0.0939], ["Se", "2i", 0.2898, 0.3358, 0.8579], ["Se", "2i", 0.2704, 0.9144, 0.3806], ["Se", "2i", 0.3694, 0.6657, 0.8599]], "relaxed_in": "r²SCAN+rVV10", "starting_structure": "a calculated one from the Alexandria database"}, "values": {"r²SCAN_gap_without_the_coupling_eV": 1.06, "r²SCAN_gap_with_the_coupling_eV": 1.06, "valence_top_at": "near k = (0.24, −0.58, 0.15)", "conduction_bottom_at": "near k = (0, 0.1, −0.02)", "valence_spin_splitting_meV": 0, "valence_spin_splitting_coefficient_α_eV_Å": 0, "conduction_spin_splitting_meV": 0, "conduction_spin_splitting_coefficient_α_eV_Å": 0}, "ground_state": {"method": "r²SCAN+rVV10", "program": "dft", "energy_above_hull_meV_per_atom": 35, "magnetic_order": "none"}, "notes_on_the_results": {"notes": ["Without the coupling, neither edge is a threefold level that lies clear of the other bands, so no split-off energy is given.", "The remaining notes are on the crystal's structure and ground state.", "The crystal's relaxation moved far from the starting structure.", "The crystal's strongest bonds, judged by their lengths, formed layers before its relaxation, and now form a three-dimensional network.", "At its size, the gap in r²SCAN+rVV10 is typically 20 to 40% too narrow, by our tests, and can be under half the real one."]}, "run_times": {"this_property": ["r²SCAN single point, 2 runs (20 atoms): 23 s (20 k-points) and 40 s (90 k-points) on 4 vCPUs.", "r²SCAN single point with band energies, 3 runs (20 atoms, 20 k-points): from 16 s (bands at 30 k-points) to 25 s (bands at 75 k-points) on 16 vCPUs, summing to 66 s.", "r²SCAN single point with band energies (20 atoms, 20 k-points, bands at 61 k-points): 1.9 min on 4 vCPUs (Intel Xeon Platinum 8488C).", "r²SCAN+SOC single point with band energies (20 atoms, 20 k-points, with a search for the band edges over many further k-points): 61 s on 16 vCPUs (AMD EPYC).", "Together these used 45 vCPU-minutes."]}}